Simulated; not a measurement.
{"formula": "Y4RhTeSe2", "space_group": "P2/m", "property": "orbital make-up of the electronic states", "method": {"name": "r²SCAN+rVV10, with Löwdin's projections of the states", "program": "our DFT code", "known_error": "In our tests on 61 crystals, our DFT code and VASP agreed within 0.05 eV on a centre and 1 point on a share nine times in ten, but another choice of orbitals often changes a share by 10 to 60% of itself, and typically moves a centre by 0.1 eV, or by 0.3 for an early metal's d and 0.7 for a metal's p."}, "notes": ["Our DFT code projects the states on free atoms' orbitals, made orthogonal by Löwdin's method, and our own script averages over energy, so counts and shares are approximate.", "A shell's centre is the mean energy of the middle 80% of its filled states, over all its element's atoms, and its marks are the means around their 10% and 90% points. Its count includes its share of the bonds, so a formally empty shell has one too.", "Energies are from the Fermi level, and states are counted down to −12 eV, or −17 for Y 4d, Te 5s, Te 5p and Se 4p. A shell may have gaps between its marks, so its centre is a mean and needn't be a level. Weight in a distant band can pull a mark far out, and the centre too.", "Densities of states are of both spins, and are converged to about 5%, except beside narrow peaks and in dips. Those at the Fermi level are averaged over about 0.1 eV, so beside a steep edge they take in its tail.", "The rest of the states lies in shells that aren't named, such as most elements' outer s, or in no orbital, as between the atoms. Most metals' empty p shells aren't projected on, so their neighbours' counts and shares take in part of that weight.", "The d shell of Y is wide enough to take in part of the neighbours' states, so its weight in the filled states and at the Fermi level can be too high.", "These states are calculated without spin–orbit coupling, which would split Se 4p and Te 5p."], "values": {"filled_shells": {"Y 4d": {"electrons_per_atom": 2.0, "centre_eV": -2.99, "lower_mark_eV": null, "upper_mark_eV": -0.2}, "Rh 4d": {"electrons_per_atom": 8.4, "centre_eV": -2.46, "lower_mark_eV": -3.1, "upper_mark_eV": -2.1}, "Te 5s": {"electrons_per_atom": 1.6, "centre_eV": -12.66, "lower_mark_eV": -12.8, "upper_mark_eV": -12.1}, "Te 5p": {"electrons_per_atom": 4.5, "centre_eV": -4.3, "lower_mark_eV": -5.6, "upper_mark_eV": -2.9}, "Se 4p": {"electrons_per_atom": 4.7, "centre_eV": -4.54, "lower_mark_eV": -5.7, "upper_mark_eV": -3.0}}, "states_at_the_fermi_level_per_eV_per_atom": 0.65, "mean_states_per_eV_per_atom_in_ranges_from_the_fermi_level": {"−1.5 to 0 eV": 0.25, "−0.3 to 0 eV": 0.67, "0 to 0.3 eV": 0.6, "0 to 1.5 eV": 0.53}, "shares_at_the_fermi_level_percent": {"Y 4d": 75, "Rh 4d": 6, "Se 4p": 3, "Te 5p": 2, "the rest": 14}, "states_at_the_fermi_level_per_eV_per_atom_of_its_element": {"Y 4d": 0.97, "Rh 4d": 0.3, "Te 5s": 0.008, "Te 5p": 0.098, "Se 4p": 0.084}}, "structure": {"cell": {"a": 7.233, "b": 4.069, "c": 7.276, "beta": 108.86}, "sites": [["Y", "2m", 0.2539, 0, 0.7745], ["Y", "2n", 0.2308, 0.5, 0.218], ["Rh", "1a", 0, 0, 0], ["Te", "1f", 0, 0.5, 0.5], ["Se", "1e", 0.5, 0.5, 0], ["Se", "1g", 0.5, 0, 0.5]], "relaxed_in": "r²SCAN+rVV10", "starting_structure": "a calculated one from the Alexandria database"}, "ground_state": {"method": "r²SCAN+rVV10", "program": "our DFT code", "energy_above_hull_meV_per_atom": 83, "magnetic_order": "none"}, "notes_on_the_results": {"notes": ["Part of Y 4d lies far down, among the s bands, which pull its lower mark down to −8.2 eV, so that isn't given as a value.", "Within 1.5 eV of the Fermi level the density of states, per eV and atom and averaged over about 0.1 eV, is highest (0.69) at −0.20 eV. It stays above half of that from −0.53 to +0.62 eV. Unaveraged, it is under 0.002, as in a gap or a very light band, from about −1.53 to −1.03 eV."]}, "run_times": {"this_property": ["Our DFT code, r²SCAN+rVV10 single point with density of states (8 atoms, 225 k-points, 1,600-point k-mesh for the density of states): 38 s on 16 vCPUs (AMD EPYC)."]}}